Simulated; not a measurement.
{"material": "amorphous SiTiO₄ on 4H-SiC", "family": "amorphous insulators on GaN and silicon carbide", "design": {"channel": "4H-SiC", "host": "Si", "guest": "Ti", "share": 0.5, "nitrogen": 0}, "what": "band alignment of amorphous SiTiO₄ on 4H-SiC(0001)", "method": "The line-up is the mean of 10 stacks in r²SCAN, and the insulator's edges are the median of 6 vibrating cells in dielectric-dependent PBE0. All were quenched with the learned potential PET-MAD. The channel's edges are HSE06's, with spin–orbit coupling. The code is our DFT code, but for the channel's lattice and spin–orbit shift and the permittivity, which are VASP's. The interfaces are abrupt, with no interlayer. A stack has a gap if r²SCAN gives it over 0.3 eV at its one k-point. The others are averaged in, and the barriers are unsound if they are the majority. The optical permittivity is from r²SCAN in VASP.", "check_against_measurements": {"summary": "Barriers for holes were compared with 18 photoemission values from three groups, mostly of simple oxides on GaN. A change of insulator within one group's values was 0.63 eV off, against 1.03 eV for predicting no change, but among the metal oxides alone it was hardly better than predicting no change. Barriers for electrons failed the same check (1.6 eV off, no better than no change), and oxynitrides, the interface's own dipole and the other properties are unchecked.", "properties": {"barrier for holes": {"bar": "missed, with an error in a change of 0.63 eV, where 0.5 was allowed and predicting no change gives 1.03", "least_change_taken_as_resolved": "0.65 eV"}}, "failed": {"barrier for electrons": "an error in a change of 1.63 eV, against a bar of 0.50 and 1.60 for predicting no change"}}, "caveats": ["The hybrid's gaps of these glasses can miss those of real films by about 2 eV either way. Silica's is 9.9 eV against a measured 8.9 (Afanas'ev and Stesmans, 2000), and MgO's barriers on GaN are 2.3 eV for holes and 0.1 for electrons, against a measured 1.2 and 2.8 (Supardan and colleagues, 2019)."], "caution": "Some of these results are doubtful; see the notes after them.", "against_photoemission": "This very pair wasn't compared. In the check's SiO₂ on 4H-SiC, the insulator's conduction edge over the channel's valence edge is 0.13 eV above one group's measured value, and the barrier for holes is 0.88 eV above one group's measured value. This design may miss by another amount.", "percent_of_stacks_with_a_gap": 100.0, "channel_gap_ev": 3.137, "values": {"electron_barrier_ev": 0.787, "hole_barrier_ev": 2.655, "insulator_gap_ev": 6.579, "density_g_cm3": 2.429, "optical_permittivity": 2.849}, "standard_errors_of_sampling": {"electron_barrier_ev": 0.127, "hole_barrier_ev": 0.13, "insulator_gap_ev": 0.156, "density_g_cm3": 0.047, "optical_permittivity": 0.031}, "definitions": "The barrier for holes is the channel's valence edge less the insulator's, and that for electrons is the insulator's conduction edge less the channel's. By our own rule, the glass's valence edge passes over one filled level for every 20 anions, which in oxides usually puts it 0.2 to 0.7 eV under the highest, and with nitrogen can put it further. Its conduction edge passes over up to as many empty levels that are spread over fewer than ten atoms.", "notes_on_the_results": {"known_limit": "Against 12 measured cases on GaN and SiC, ten of this method's conduction edges were within about 0.8 eV, as often high as low. MgO's was about 3 eV too low, and that of an oxide of Al and Ti 1.5 eV too high. So a change in the barrier for electrons between insulators was no better than predicting none. "}, "run_times": ["r²SCAN and HSE06 on the channel's crystal in our DFT code (8 atoms): 8 s on 16 vCPUs (Intel Xeon).", "melt, quench and vibrations of the glass with PET-MAD, 6 runs (108 atoms): 1,523 to 1,794 s each on 4 vCPUs (AMD EPYC).", "r²SCAN relaxation of the glass in our DFT code, 6 runs (108 atoms): 120 to 545 s each on 16 vCPUs (AMD EPYC, Intel Xeon).", "levels of the glass in our DFT code, once with HSE06 and twice with dielectric-dependent PBE0, 6 runs (108 atoms): 301 to 599 s each on 16 vCPUs (AMD EPYC, Intel Xeon).", "melt and quench of the insulator on the channel with PET-MAD, 10 runs (282 atoms): 758 to 1,489 s each on 16 vCPUs (AMD EPYC, Intel Xeon).", "r²SCAN relaxation of the stack in our DFT code, 10 runs (378 atoms): 157 to 323 s each on 16 vCPUs (AMD EPYC, Intel Xeon)."]}